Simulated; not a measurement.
{"formula": "AgCuPO4", "space_group": "I-4", "property": "a calculation that gave no result", "of": {"calculation": "magnetocrystalline anisotropy", "settings": {"functional": "r2SCAN", "self-consistent": false}}, "method": {"name": "magnetocrystalline anisotropy, for the crystal as relaxed in r²SCAN+U (U = 3 eV on Cu)", "program": "dft"}, "notes": ["The remaining notes are on the crystal's structure and ground state.", "In our tests on ten oxides and oxychlorides of divalent Cu, the gap in r²SCAN with a U missed measured ones by 0.4 eV on average, and was from 1.0 too narrow to 0.4 too wide.", "r²SCAN+U can choose the wrong magnetic order, or give one to a crystal that really has none.", "Where Cu is beyond divalent, the gap and the moments can be false: r²SCAN with a U gave both to LaCuO₃, whose films are paramagnetic metals (Wang et al., arXiv:2504.07369, 2025)."], "caution": "The crystal's structure or ground state is in some doubt; see the notes after the results.", "structure": {"cell": {"a": 5.514, "c": 5.956}, "sites": [["Ag", "2a", 0, 0, 0], ["Cu", "2b", 0, 0, 0.5], ["P", "2c", 0, 0.5, 0.25], ["O", "8g", 0.131, 0.3085, 0.3958]], "relaxed_in": "r²SCAN+U (U = 3 eV on Cu)", "starting_structure": "a calculated one from the Alexandria database"}, "ground_state": {"method": "r²SCAN+U", "program": "dft", "energy_above_hull_meV_per_atom": 36, "magnetic_order": "antiferromagnetic"}, "notes_on_the_results": {"notes": ["The anisotropy is not settled, since the spins' response to spin–orbit coupling could not be solved in second variation. Self-consistent runs, which don't need that response, weren't made.", "The remaining notes are on the crystal's structure and ground state.", "Another structure of this formula, a measured one (COD 4332531) in space group P2_1/c, lies 31 meV per atom below the crystal."]}, "run_times": {"this_calculation": ["r²SCAN single point with force-theorem magnetic anisotropy, stopped by an error (28 atoms, 3×3×3 k-mesh, spin-polarised): 61 s on 16 vCPUs (AMD EPYC).", "r²SCAN single point (28 atoms, 3×3×3 k-mesh, spin-polarised): 42 s on 4 vCPUs (AMD EPYC).", "r²SCAN single point (28 atoms, 4×4×4 k-mesh, spin-polarised): 27 s on 16 vCPUs (AMD EPYC).", "pymatgen, Ewald sums of magnetic dipoles: 1 s on 4 vCPUs (Intel Xeon).", "Together these used 26 vCPU-minutes."]}}